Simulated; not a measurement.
{"formula": "LiSnN", "space_group": "C2/m", "property": "optical response and colour of a metal", "method": {"name": "r²SCAN+rVV10", "program": "dft", "known_error": "In our tests on 21 metals, its reflectance near 633 nm missed the measured one by 4 percentage points in the median, but by 19 to 28 in copper, TiN and AuAl₂, and in an earlier test by 38 in VN."}, "notes": ["The spectrum is that of independent particles, without local fields or spin–orbit coupling. The free electrons' damping isn't calculated, but taken as 0.1 eV. The transitions between bands are smeared by 0.1 eV, and their lifetimes, which would smooth peaks and dips, are left out.", "A reflectance is a flat surface's at normal incidence, and the colour is that of its mirror reflection in daylight. They and ε are means over polarisations. The film is free-standing and has that mean ε, and the sunlight is AM1.5G. The sphere is far smaller than the wavelength, and a value for a range is a mean over photon energy.", "Local fields would change ε most for light polarised perpendicular to its layers."], "caution": "The crystal's structure or ground state is in some doubt; see the notes after the results.", "values": {"unscreened_plasma_energy_of_free_electrons_eV": null, "polarisation_of_plasmon_and_onset": "none, as they are those of the mean ε", "lowest_plasmon_eV": null, "interband_onset_eV": 0.55, "reflectance_percent": {"450 nm": 33, "550 nm": 30, "633 nm": 33, "650 nm": 34}, "permittivity_at_633_nm": {"ε1": 8.5, "ε2": 7.6}, "interband_ε2": {"0.5 eV": 0.43, "0.75 eV": 3.3, "1 eV": 5.2, "1.25 eV": 6.5, "1.5 eV": 7.7, "2 eV": 7.5, "3 eV": 8.3, "5 eV": 9.0}, "colour_CIELAB": {"L*": 63, "a*": 3, "b*": -2, "C*": 3}, "sunlight_absorbed_by_an_opaque_piece_percent": 67, "daylight_through_a_10_nm_film_percent": 48, "width_of_hyperbolic_range_eV": 0.0, "absorption_of_a_small_sphere_in_water_um2_per_um3": {"400 to 700 nm": 11, "700 to 1350 nm": 3.5}, "mean_interband_ε2_from_800_to_2500_nm": 4.9}, "structure": {"cell": {"a": 10.877, "b": 3.217, "c": 5.551, "beta": 115.27}, "sites": [["Li", "4i", 0.1659, 0, 0.3497], ["Sn", "4i", 0.3854, 0, 0.1875], ["N", "4i", 0.235, 0, 0.757]], "relaxed_in": "r²SCAN+rVV10", "starting_structure": "a calculated one from the Alexandria database"}, "ground_state": {"method": "r²SCAN+rVV10", "program": "dft", "energy_above_hull_meV_per_atom": 49, "magnetic_order": "none"}, "notes_on_the_results": {"notes": ["In this method it is a semimetal, whose few free carriers depend on how the Fermi level is smeared. Their plasma energy comes out about 0.6 eV (0.9 along c, 0.5 perpendicular to the bc plane and 0.5 along b), which is too rough to count as a value, and the plasmon gets none either.", "Up to 8 eV, the mean ε₂ of the transitions between bands has local peaks of 7.9 at 1.8 eV, 8.5 at 3.7 eV and 9.0 at 5.0 eV. It first reaches 1 at 0.55 eV.", "At 633 nm, depending on the polarisation, the reflectance runs from 30 to 38%, a contrast of 8 points.", "The absorption of a small sphere of it in water has no strong, clear peak between 0.5 and 5 eV, but rises to 44 μm² per μm³ by 5 eV. The sphere's plasmon needs ε₁ near −3.5 and a small ε₂.", "From 4.82 eV to 8 eV, the highest that is looked at, ε₁ is negative for one polarisation and positive for another. But to count as hyperbolic it has to be larger in size than ε₂ in both, and no such range is 0.05 eV wide. Within that stretch it comes nearest at 7.88 eV, where ε is −1.6 + 3.9i nearly perpendicular to the bc plane and 1.7 + 3.0i at 4° from c.", "The remaining notes are on the crystal's structure and ground state.", "The ground state's bands, in r²SCAN+rVV10, touch or overlap only slightly, and that functional can close a real gap."]}, "run_times": {"this_property": ["r²SCAN+rVV10 single point with independent-particle optics (6 atoms, 784 k-points, 51 bands, k·p interpolation between the k-points): 64 s on 4 vCPUs (Intel Xeon)."]}}